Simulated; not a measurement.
{"formula": "La2GaAl3", "space_group": "Pmm2", "property": "orbital make-up of the electronic states", "method": {"name": "r²SCAN, with Löwdin's projections of the states", "program": "our DFT code", "known_error": "In our tests on 61 crystals, our DFT code and VASP agreed within 0.05 eV on a centre and 1 point on a share nine times in ten, but another choice of orbitals often changes a share by 10 to 60% of itself, and typically moves a centre by 0.1 eV, or by 0.3 for an early metal's d and 0.7 for a metal's p."}, "notes": ["Our DFT code projects the states on free atoms' orbitals, made orthogonal by Löwdin's method, and our own script averages over energy, so counts and shares are approximate.", "A shell's centre is the mean energy of the middle 80% of its filled states, over all its element's atoms, and its marks are the means around their 10% and 90% points. Its count includes its share of the bonds, so a formally empty shell has one too.", "Energies are from the Fermi level, and states are counted down to −12 eV, or −17 for La 5d, Ga 4s, Ga 4p and Al 3p. A shell may have gaps between its marks, so its centre is a mean and needn't be a level. Weight in a distant band can pull a mark far out, and the centre too.", "Densities of states are of both spins, and are converged to about 5%, except beside narrow peaks and in dips. Those at the Fermi level are averaged over about 0.1 eV, so beside a steep edge they take in its tail.", "The rest of the states lies in shells that aren't named, such as most elements' outer s, or in no orbital, as between the atoms. Most metals' empty p shells aren't projected on, so their neighbours' counts and shares take in part of that weight.", "The d shell of La is wide enough to take in part of the neighbours' states, so its weight in the filled states and at the Fermi level can be too high.", "The f shell of La is empty in the free atom, so its count is mixed in from other states, and its weight in the filled states and at the Fermi level depends much on the projection."], "structure": {"cell": {"a": 4.408, "b": 4.498, "c": 7.637}, "sites": [["La", "1a", 0, 0, 0], ["La", "1c", 0.5, 0, 0.4923], ["Ga", "1b", 0, 0.5, 0.3294], ["Al", "1b", 0, 0.5, 0.6592], ["Al", "1d", 0.5, 0.5, 0.1658], ["Al", "1d", 0.5, 0.5, 0.8291]], "relaxed_in": "r²SCAN", "starting_structure": "a calculated one from the Alexandria database"}, "values": {"filled_shells": {"La 5d": {"electrons_per_atom": 2.1, "centre_eV": -1.5, "lower_mark_eV": -5.6, "upper_mark_eV": -0.2}, "La 4f": {"electrons_per_atom": 0.1, "centre_eV": -1.33, "lower_mark_eV": -4.2, "upper_mark_eV": -0.2}, "Ga 4s": {"electrons_per_atom": 1.0, "centre_eV": -6.59, "lower_mark_eV": -7.8, "upper_mark_eV": -3.4}, "Ga 4p": {"electrons_per_atom": 2.4, "centre_eV": -2.02, "lower_mark_eV": -5.5, "upper_mark_eV": -0.5}, "Al 3p": {"electrons_per_atom": 2.3, "centre_eV": -2.03, "lower_mark_eV": -6.0, "upper_mark_eV": -0.4}}, "states_at_the_fermi_level_per_eV_per_atom": 0.51, "mean_states_per_eV_per_atom_in_ranges_from_the_fermi_level": {"−1.5 to 0 eV": 0.81, "−0.3 to 0 eV": 0.62, "0 to 0.3 eV": 0.46, "0 to 1.5 eV": 0.41}, "shares_at_the_fermi_level_percent": {"La 5d": 61, "Al 3p": 23, "Ga 4p": 8, "La 4f": 4, "the rest": 4}, "states_at_the_fermi_level_per_eV_per_atom_of_its_element": {"La 5d": 0.93, "La 4f": 0.054, "Ga 4s": 0.01, "Ga 4p": 0.23, "Al 3p": 0.24}}, "ground_state": {"method": "r²SCAN", "program": "our DFT code", "energy_above_hull_meV_per_atom": 15, "magnetic_order": "none"}, "notes_on_the_results": {"notes": ["Within 1.5 eV of the Fermi level the density of states, per eV and atom and averaged over about 0.1 eV, is highest (1.34) at −0.60 eV. It stays above half of that from −1.03 to −0.23 eV. Within 1.5 eV of the Fermi level it is lowest (0.15) at +0.85 eV."]}, "run_times": {"this_property": ["Our DFT code, r²SCAN single point with density of states (6 atoms, 320 k-points, 2,025-point k-mesh for the density of states): 19 s on 16 vCPUs (AMD EPYC)."]}}